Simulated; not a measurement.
{"formula": "SrInSn4", "space_group": "F-43m", "property": "plasma frequency and Fermi velocity", "method": {"name": "r²SCAN", "program": "The DFT code and BoltzTraP2 26.3.1", "known_error": "In our tests on 28 metals, its plasma frequencies missed the measured ones by 13% in the median and were mostly too high, most of all in the magnets Fe and FeSn, at 1.7 and 2.6 times the measured."}, "notes": ["BoltzTraP2 interpolated the bands from 4735 irreducible k-points. The sums over the Fermi surface are at 300 K, without spin–orbit coupling. The plasma frequency is Drude's, unscreened. All electrons are taken to have one mean free path λ, which isn't calculated. Correlations that make electrons heavier are left out.", "The remaining notes are on the crystal's structure and ground state.", "r²SCAN puts grey tin, the reference for Sn, about 0.1 eV per atom too far below white tin, the metal (against the real difference in Mehl et al., arXiv:2010.07168). So a metal's formation energy can be about 0.1 eV too high for each Sn atom, as our fit to measured intermetallics also finds, with a wide scatter. That changes its energy above the hull only where elemental Sn is a competing phase."], "structure": {"cell": {"a": 8.909}, "sites": [["Sr", "4a", 0, 0, 0], ["In", "4c", 0.25, 0.25, 0.25], ["Sn", "16e", 0.6258, 0.6258, 0.6258]], "relaxed_in": "r²SCAN", "starting_structure": "a calculated one from the Alexandria database"}, "values": {"plasma_frequency_eV": 4.22, "rms_fermi_velocity_1e5_m_per_s": 6.35, "resistivity_times_mean_free_path_1e-16_ohm_m2": 20.1}, "ground_state": {"method": "r²SCAN", "program": "dft", "energy_above_hull_meV_per_atom": 147, "magnetic_order": "none"}, "notes_on_the_results": {"notes": ["On their own k-mesh, these sums have 0.50 states per eV and atom at the Fermi level.", "The remaining notes are on the crystal's structure and ground state.", "Another structure of this formula, one from Alexandria in space group Immm, lies 101 meV per atom below the crystal."]}, "run_times": {"this_property": ["r²SCAN single point with band energies, 3 runs (6 atoms, 7×7×7 k-mesh): from 17 s (bands at 22 k-points) to 26 s (bands at 120 k-points) on 4 vCPUs (Intel Xeon), summing to 67 s.", "r²SCAN single point with band energies, 11 runs (6 atoms, 7×7×7 k-mesh): from 8 s (bands at 320 k-points) to 68 s (bands at 2,368 k-points) on 16 vCPUs, summing to 4.3 min.", "BoltzTraP2, band interpolation and Boltzmann transport, 6 runs (6 atoms, 6 bands): from 9 s (22 irreducible k-points) to 44 s (1,771 irreducible k-points) on 4 vCPUs (Intel Xeon), summing to 1.8 min.", "BoltzTraP2, band interpolation and Boltzmann transport (6 atoms, 6 bands, 4,735 irreducible k-points): 5.0 min on 32 vCPUs (Intel Xeon).", "Together these used 4.0 vCPU-hours."]}}